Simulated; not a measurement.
{"formula": "BiCuPdSe3", "space_group": "P2_12_12_1", "property": "point defect", "of": {"defect": "Cu on Pd's site"}, "method": {"name": "HSE06 supercell at one k-point, with the atoms held where r²SCAN left them after a search in PBEsol, and corrected for its size", "program": "VASP 6.6.1, with our DFT code for the band gap and the permittivities, our DFT code for the step to the valence-band top, and pydefect 0.10.1 for the correction", "known_error": "This sort of defect wasn't checked systematically, but donors' levels deeper than 0.1 eV were 0.3 eV from measured ones on average, and anion vacancies' 0.5 eV. Any check of this hybrid's levels against measurement, here or in the notes, used r²SCAN's step from the supercell's highest filled level to the valence-band top. None was repeated with the hybrid's own step, which is used here. That step is calculated in our DFT code, and is taken to be the same in VASP."}, "notes": ["Charges from +1 to −3 were calculated, in a supercell of 48 atoms whose images lie 9.5 Å apart. There, at one mean-value k-point, away from Γ, VASP relaxed 15 defect structures with PBEsol, and then, with r²SCAN, the best at each charge that the defect held. A relaxation stops, often at its first step in the second functional, once it is predicted to gain under 4 meV more in the first or 8 meV in the second, and that gain is counted. One that runs out of steps may have up to 50 meV left. The size correction (after Kumagai and Oba) uses a static permittivity of 29 to 35 by axis, from our DFT code's perturbation theory with r²SCAN. That functional gives this crystal a direct gap of only 0.53 eV, so the permittivity is a rough one, from a coarse k-mesh that avoids the points of high symmetry.", "Each charge's spin was chosen at a k-point that splits degenerate levels, and in PBEsol unless another came close there, so a higher one may be the true one. Only the nearest neighbours are listed, so longer bonds may be left out.", "The remaining notes are on the crystal's structure and ground state.", "r²SCAN puts Cu's and Ag's filled d levels too high, so such a compound's gap is typically 0.6 to 1.1 eV too narrow, and can close."], "caution": "The crystal's structure or ground state is in some doubt; see the notes after the results.", "structure": {"cell": {"a": 5.125, "b": 8.054, "c": 13.437}, "sites": [["Bi", "4a", 0.0879, 0.1216, 0.1326], ["Cu", "4a", 0.0301, 0.1147, 0.4393], ["Pd", "4a", 0.0068, 0.6342, 0.7503], ["Se", "4a", 0.2284, 0.1331, 0.9124], ["Se", "4a", 0.2331, 0.6331, 0.9142], ["Se", "4a", 0.2463, 0.3822, 0.7026]], "relaxed_in": "r²SCAN", "starting_structure": "a measured one from the Crystallography Open Database"}, "values": {"host_band_gap_eV": 1.0, "stable_charges": [1, 0, -1], "transition_levels": [{"charges": "+1/0", "above_valence_band_eV": 0.35, "below_conduction_band_eV": 0.65}, {"charges": "0/-1", "above_valence_band_eV": 0.84, "below_conduction_band_eV": 0.16}]}, "ground_state": {"method": "r²SCAN", "program": "our DFT code", "energy_above_hull_meV_per_atom": 0, "magnetic_order": "none"}, "notes_on_the_results": {"notes": ["VASP then ran HSE06 on three of the defect's structures and on the perfect cell, with the atoms held. Those are the states that were stable in r²SCAN or might become so, with any other spin that lay lowest in PBEsol but that neither of the two could hold, and the hybrid hasn't tested any other charge. The valence-band top is the perfect cell's highest level, moved by HSE06's own step from its k-point to the true top, and the gap of 1.0 eV is HSE06's by our DFT code. These values leave out spin–orbit coupling, which narrows the ground state's gap by 0.09 eV. The step from the perfect cell's highest filled level to the valence-band top is 0.14 eV, by two HSE06 runs in our DFT code on r²SCAN's structures: the perfect supercell at its one k-point, and the crystal's own cell on a k-mesh. Having only one k-point shifts that level, usually downwards through the exact exchange, and counting the step from it cancels that error.", "As the Fermi level rises through the gap, the defect's charge goes from +1 to 0, then −1. (+1/0) lies 0.35 eV above the valence-band top and 0.65 eV below the conduction-band bottom. (0/−1) lies 0.84 eV above the valence-band top and 0.16 eV below the conduction-band bottom.", "Counting from the valence-band top, the study from r²SCAN's energies, in the same gap, has (+1/0) at 0.61 eV; (0/−1) at 0.90 eV. Not all of that study's levels are settled.", "At a charge of −1, it has 4 Se at 2.44 to 2.49 Å, where Pd had 4 Se at 2.46 to 2.50 Å. At a charge of 0, with one unpaired electron, it has 4 Se at 2.45 Å, where Pd had 4 Se at 2.46 to 2.50 Å. At a charge of +1, it has 4 Se at 2.43 Å, where Pd had 4 Se at 2.46 to 2.50 Å.", "Where Cu has a partly filled d or f shell, its levels are less sure, since its structures and spins come from semilocal functionals, and a hybrid too can misplace such a shell. This method has missed carriers that trap themselves on low-spin Co in its oxides, so it may miss one on Pd here, and a level near a band edge may in truth be deeper. Not every starting structure settled in the search for a distortion that traps an electron at a charge of +1, so a lower state at a charge of 0 may have been missed.", "The remaining notes are on the crystal's structure and ground state.", "The ground state's band edges weren't searched for again with spin–orbit coupling, so its gap with that may be too wide."]}, "run_times": {"this_property": ["Our DFT code, HSE06 single point with band energies (24 atoms, 30 k-points, bands at 9 k-points): 12 min on 32 vCPUs (AMD EPYC).", "Our DFT code, r²SCAN single point with band energies (24 atoms, 54 k-points, bands at 4 k-points): 23 s on 16 vCPUs (AMD EPYC).", "Our DFT code, r²SCAN DFPT permittivity and Born charges with their ground state (24 atoms, 30 k-points): 36 min on 16 vCPUs (AMD EPYC).", "Our DFT code, r²SCAN DFPT Γ-point phonons with their ground state (24 atoms, 30 k-points): 6.2 h on 16 vCPUs (AMD EPYC).", "pydefect, finite-size charge corrections, 17 runs: 2 to 3 s each on 4 vCPUs (AMD EPYC), summing to 35 s.", "Our DFT code, HSE06 single point of the perfect supercell for the step to the valence-band top (48 atoms, 1 k-point): 34 s on 16 vCPUs (Intel Xeon).", "Our DFT code, HSE06 single point with band edges for the step to the valence-band top (24 atoms, 30 k-points): 3.1 min on 16 vCPUs (Intel Xeon).", "Its runs, timed or not, include those on the perfect crystal, and the semilocal search for the defect's structures."]}}